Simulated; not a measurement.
{"formula": "BaZrS3", "space_group": "Pnma", "property": "relaxed structure and ground state", "method": {"name": "PBE0", "program": "dft", "in_general": "The crystal is relaxed with density functional theory in a plane-wave PAW code, using PBE0, a hybrid functional with a quarter of exact exchange, with spin. DFT starts from a learned potential's guess (PET-MAD or PET-OMat) where that lies near the starting structure, and from the starting structure too where the guess goes far. A few collinear magnetic orders are tried wherever a moment survives, and the relaxation keeps the starting symmetry unless such an order lowers it. All this is at 0 K, for perfectly ordered crystals, without zero-point energy, spin–orbit coupling, a Hubbard U or long-range dispersion forces. Here r²SCAN relaxes each crystal first and searches its magnetic orders. PBE0 then relaxes it again on a coarser k-mesh, and its energy is corrected to the usual mesh by the change that r²SCAN shows between the two. In HSE06, where we tested it, that leaves an error of about 2 meV per atom in an insulator, and up to 20 in a metal. Where both functionals give a crystal no moments and a gap of over 0.15 eV, and r²SCAN shows that the coarser mesh displaces its structure, that is corrected in the same way.", "caveats": ["PBE0 is meant for wide gaps. In our tests, those that it put under 5 eV were 0.5 eV too wide on average, though ZnO's and AgCl's were a little too narrow."]}, "structure": {"cell": {"a": 7.114, "b": 9.988, "c": 7.005}, "sites": [["Ba", "4c", 0.049, 0.25, 0.4892], ["Zr", "4a", 0, 0, 0], ["S", "4c", 0.4933, 0.25, 0.564], ["S", "8d", 0.2107, 0.5335, 0.7108]], "relaxed_in": "PBE0", "starting_structure": "a calculated one from the Materials Project", "before_relaxation": {"space_group": "Pnma", "cell": {"a": 7.134, "b": 10.042, "c": 7.064}, "sites": [["Ba", "4c", 0.043, 0.25, 0.4912], ["Zr", "4a", 0, 0, 0], ["S", "4c", 0.4942, 0.25, 0.5609], ["S", "8d", 0.2133, 0.5318, 0.7134]]}}, "values": {"volume_Å3_per_atom": 24.89, "density_g_per_cm3": 4.33, "formation_energy_eV_per_atom": -2.064, "band_gap_eV": 2.47, "least_direct_gap_eV": 2.47, "magnetic_order": "none"}, "notes_on_the_results": {"notes": ["Relaxed BaZrS₃: space group Pnma, 20 atoms in the primitive cell, 24.89 Å³ per atom, 4.33 g/cm³", "Neighbours: Ba has 10 S (8 at 3.16 to 3.43 and 2 at 3.90 to 3.99 Å) [2 more S at 4.27 Å]. Zr has 6 S (4 at 2.54 and 2 at 2.55 Å) [ZrS₆ octahedron]. S1 has 2 Zr at 2.54 Å (160° apart) and 4 Ba (2 at 3.16 to 3.20 and 2 at 3.90 to 3.99 Å). S2 has 2 Zr at 2.54 and 2.55 Å (157° apart) and 3 Ba (1 at 3.17, 1 at 3.38 and 1 at 3.43 Å).", "Formation energy: −2.064 eV per atom, from bcc Ba (space group Im-3m), hcp Zr (space group P6_3/mmc) and orthorhombic S₈ (space group Fddd).", "Magnetism: no moments.", "r²SCAN had relaxed the crystal to 25.15 Å³ per atom.", "Band gap (PBE0): 2.47 eV, direct, at Γ. On this structure r²SCAN's gap is 1.35 eV, and direct. PBE0 is meant for wide gaps. In our tests, those that it put under 5 eV were 0.5 eV too wide on average, though ZnO's and AgCl's were a little too narrow."]}, "run_times": {"this_calculation": ["r²SCAN single point, 2 runs (20 atoms): 22 s (18 k-points) and 30 s (24 k-points, spin-polarised) on 4 vCPUs (Intel Xeon).", "r²SCAN single point, 2 runs (20 atoms): 10 s (128 k-points) and 15 s (72 k-points) on 16 vCPUs.", "r²SCAN relaxation (20 atoms, 24 k-points, 5 steps): 27 s on 4 vCPUs (Intel Xeon 6975P-C).", "PBE0 relaxation (20 atoms, 18 k-points, 4 steps): 2.1 min on 16 vCPUs (Intel Xeon).", "r²SCAN single point with band energies, 2 runs (20 atoms, 24 k-points): 19 s (bands at 26 k-points) and 40 s (bands at 57 k-points) on 16 vCPUs (Intel Xeon).", "r²SCAN single point with band energies (20 atoms, 24 k-points, bands at 10 k-points): 19 s on 4 vCPUs (Intel Xeon).", "PBE0 single point with band energies (20 atoms, 32 k-points, bands at 3 k-points): 25 s on 32 vCPUs (AMD EPYC).", "Together these used 76 vCPU-minutes."]}}